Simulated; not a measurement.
{"formula": "Ba2Sr4Sb3F2", "space_group": "I4/mmm", "property": "orbital make-up of the electronic states", "method": {"name": "r²SCAN+rVV10, with Löwdin's projections of the states", "program": "our DFT code", "known_error": "In our tests on 61 crystals, our DFT code and VASP agreed within 0.05 eV on a centre and 1 point on a share nine times in ten, but another choice of orbitals often changes a share by 10 to 60% of itself, and typically moves a centre by 0.1 eV, or by 0.3 for an early metal's d and 0.7 for a metal's p."}, "notes": ["Our DFT code projects the states on free atoms' orbitals, made orthogonal by Löwdin's method, and our own script averages over energy, so counts and shares are approximate.", "A shell's centre is the mean energy of the middle 80% of its filled states, over all its element's atoms, and its marks are the means around their 10% and 90% points. Its count includes its share of the bonds, so a formally empty shell has one too.", "What a shell has below the lowest energy that is counted, as in the 2s bands of N, O and F, is left out, so its count can be short.", "Energies are from the Fermi level, and states are counted down to −12 eV, or −17 for Ba 5p and Sb 5s. A shell may have gaps between its marks, so its centre is a mean and needn't be a level. Weight in a distant band can pull a mark far out, and the centre too.", "Densities of states are of both spins, and are converged to about 5%, except beside narrow peaks and in dips. Those at the Fermi level are averaged over about 0.1 eV, so beside a steep edge they take in its tail.", "The rest of the states lies in shells that aren't named, such as most elements' outer s, or in no orbital, as between the atoms. Most metals' empty p shells aren't projected on, so their neighbours' counts and shares take in part of that weight.", "The empty d shells of Ba and Sr are projected on for the shares, and not for the counts.", "The d shells of Ba and Sr are wide enough to take in part of the neighbours' states, so their weight at the Fermi level can be too high.", "These states are calculated without spin–orbit coupling, which would split Ba 5p and Sb 5p."], "values": {"filled_shells": {"Ba 5p": {"electrons_per_atom": 6.0, "centre_eV": -15.05, "lower_mark_eV": -15.2, "upper_mark_eV": -14.9}, "Sb 5s": {"electrons_per_atom": 1.8, "centre_eV": -9.66, "lower_mark_eV": -10.1, "upper_mark_eV": -9.4}, "Sb 5p": {"electrons_per_atom": 4.9, "centre_eV": -2.84, "lower_mark_eV": -3.7, "upper_mark_eV": -2.2}, "F 2p": {"electrons_per_atom": 5.8, "centre_eV": -8.53, "lower_mark_eV": -8.9, "upper_mark_eV": -8.3}}, "states_at_the_fermi_level_per_eV_per_atom": 0.58, "mean_states_per_eV_per_atom_in_ranges_from_the_fermi_level": {"−1.5 to 0 eV": 0.061, "−0.3 to 0 eV": 0.24, "0 to 0.3 eV": 0.88, "0 to 1.5 eV": 0.81}, "shares_at_the_fermi_level_percent": {"Ba 5d": 55, "Sr 4d": 32, "Sb 5p": 3, "F 2p": 1, "the rest": 8}, "states_at_the_fermi_level_per_eV_per_atom_of_its_element": {"Ba 5d": 1.75, "Sr 4d": 0.51, "Sb 5s": 0.004, "Sb 5p": 0.071, "F 2p": 0.035}}, "structure": {"cell": {"a": 5.094, "c": 26.897}, "sites": [["Ba", "4e", 0, 0, 0.2994], ["Sr", "8g", 0, 0.5, 0.0799], ["Sb", "2a", 0, 0, 0], ["Sb", "4e", 0, 0, 0.1674], ["F", "4e", 0, 0, 0.4067]], "relaxed_in": "r²SCAN+rVV10", "starting_structure": "a calculated one from the Alexandria database"}, "ground_state": {"method": "r²SCAN+rVV10", "program": "our DFT code", "energy_above_hull_meV_per_atom": 47, "magnetic_order": "none"}, "notes_on_the_results": {"notes": ["Within 1.5 eV of the Fermi level the density of states, per eV and atom and averaged over about 0.1 eV, is highest (1.18) at +0.95 eV. Unaveraged, it is under 0.002, as in a gap or a very light band, from about −1.78 to −0.63 eV."]}, "run_times": {"this_property": ["Our DFT code, r²SCAN+rVV10 single point with density of states, 2 runs (11 atoms, 7×7×7 k-mesh, 13×13×13 k-mesh for the density of states): 44 s each on 16 vCPUs (AMD EPYC).", "Of these, the runs added for the analysis of the shells (methods run: r²SCAN+rVV10) used 12 vCPU-minutes.", "Of these, the runs added for the analysis of the Fermi level (methods run: r²SCAN+rVV10) used 12 vCPU-minutes.", "A calculation may also rest on runs that weren't added for it."]}}